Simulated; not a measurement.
{"conductor": "Nb (bcc)", "space_group": "Im-3m (229)", "shape": "a free-standing wire along [110]", "atoms_in_the_bare_cut's_repeat": "Nb36", "nominal_diameter_nm_at_r²SCAN's_lattice": 1.34, "series": ["The wires of Nb (bcc) along [110]", "Conductors' bare wires of about 1.25 nm in diameter"], "about": "The ballistic conductance counts the channels that are open along the current, with the atoms at rest. It's the most that this perfect periodic structure could pass, with ideal contacts, and isn't a resistivity: a real line conducts far less once it's longer than a mean free path, and roughness can scatter its surface's states most.", "method": "Plane-wave PAW DFT in VASP, in r²SCAN, PBEsol, RPBE and PBEsol+SOC, at 450 eV, with the datasets Nb_pv, about 11 Å of vacuum and no dipole correction. The structure is r²SCAN's, and in PBEsol and RPBE it's scaled evenly to that method's own bulk volume, without being relaxed again. PBEsol+SOC adds spin–orbit coupling to PBEsol's converged potential, without further self-consistency. The self-consistent run, which gives the work function, has a Gaussian smearing of 0.06 eV, and k-points that span 60 Å or more. In its fixed potential we took the bands and their slopes at 42 k-points in r²SCAN, on a mesh that is 3 times as fine near the Fermi level. Our own script then continued each level linearly across its cell of that mesh, found the chemical potential at 300 K, and averaged the number of open channels over the electrons' energies. The bulk's values are calculated likewise, along the same direction. The nominal diameter and cross-section are those of a cylinder that holds the conductor's atoms at the bulk's mean volume for an atom. The excess energy is at 0 K, over as much of the bulk crystal as its atoms make. 1 fΩ m² is 10⁻¹⁵ Ω m², and one quantum is 77.5 µS.", "structure_found_by": "Of the round cuts of about this diameter through the crystal, we took the one that breaks the fewest bonds for its girth, by a count of bonds and not by DFT. It keeps r²SCAN's bulk lattice along its axis, in the shortest repeat. PBEsol relaxed all its atoms, both as cut and from a shaken start with no symmetry. The shaken one ended no lower, to within 10 meV, so r²SCAN then relaxed the other. Longer repeats and other packings weren't searched, so it needn't be the lowest form, and a real wire might reconstruct or break up. r²SCAN's relaxation has 0.1 eV of smearing, and k-points that span 40 Å or more. With those it also tried a start with parallel moments and one with mixed signs. The cell is 0.057 eV lower with moments, so it was relaxed again with them, and the other methods start from those. Each method's final run also started from larger moments, whose state is taken, with no further relaxation, if it's over 3 meV lower. Another magnetic order may be lower still.", "tests": "Our sums gave free electrons' exact conductance within 1% in one, two and three dimensions, but they can miscount at a node or a small gap, usually upwards, unless the mesh there is very fine. Several metals' bulk conductances are within about 1% of those that a second code, our DFT code, gave by another method, and CoSi's and CuAl2's within 3%. A finer mesh moved most tested bulks' by at most about 1%. In six wires, of Cu, Ru, Mo, NiAl, CoSi and NbAs, a cutoff of 600 eV, 5 Å more vacuum or denser k-points in the self-consistent run moved r²SCAN's conductance by at most 1.3%, its excess energy by 0.2% and its work function by 0.09 eV (2%). Two other settings matter more. ", "lab_check": "The conductance hasn't been checked against measurements. The work functions missed our check, on 24 clean faces of ten elements, in films of 1.5 nm or more, against Derry, Kern and Worth's recommended values (as arXiv:1902.07811 quotes them). On average r²SCAN's were 0.28 eV (5.9%) off, PBEsol's 0.20 eV (4.2%) and RPBE's 0.41 eV (8.7%), mostly too low, where our mark was 5%. Their changes between faces were 38 to 43% off, against a mark of 35%, though about 89% had the right sign.", "doubts": ["Some of these results are doubtful; see the notes after them."], "results": {"r²SCAN": {"ballistic_conductance_along": {"[110]": {"in_quanta_of_2e2_over_h": 9.6, "per_area_of_the_cross_section_per_fOhm_m2": 0.53, "the_bulk's_per_fOhm_m2": 1.85, "over_the_bulk's": 0.287, "quanta_with_the_chemical_potential_shifted_by_eV": {"-0.2": 11.5, "-0.1": 11.5, "+0.1": 10.7, "+0.2": 10.5}, "percent_in_the_up_spin": 42, "conductivity_over_the_bulk's_if_all_states_had_one_lifetime": 0.133}}, "density_of_states_at_the_chemical_potential_per_eV_and_atom_of_the_conductor": 0.876, "the_bulk's_density_of_states": 1.43, "work_function_eV": 3.71, "excess_energy_eV_per_atom": 0.836, "excess_energy_per_nominal_surface_J_m2": 2.45, "moments_in_the_atoms'_spheres_muB": {"least": -0.1, "most": 0.49, "sum": 3.28}}, "PBEsol": {"lengths_scaled_by": 0.9894, "ballistic_conductance_along": {"[110]": {"in_quanta_of_2e2_over_h": 12.1, "per_area_of_the_cross_section_per_fOhm_m2": 0.682, "the_bulk's_per_fOhm_m2": 1.91, "over_the_bulk's": 0.357, "quanta_with_the_chemical_potential_shifted_by_eV": {"-0.2": 10.4, "-0.1": 11.3, "+0.1": 10.3, "+0.2": 10.6}, "conductivity_over_the_bulk's_if_all_states_had_one_lifetime": 0.136}}, "density_of_states_at_the_chemical_potential_per_eV_and_atom_of_the_conductor": 1.4, "the_bulk's_density_of_states": 1.44, "work_function_eV": 3.77, "excess_energy_eV_per_atom": 0.866, "excess_energy_per_nominal_surface_J_m2": 2.59, "moments_in_the_atoms'_spheres_muB": "none"}, "RPBE": {"lengths_scaled_by": 1.0061, "ballistic_conductance_along": {"[110]": {"in_quanta_of_2e2_over_h": 12.1, "per_area_of_the_cross_section_per_fOhm_m2": 0.66, "the_bulk's_per_fOhm_m2": 1.83, "over_the_bulk's": 0.36, "quanta_with_the_chemical_potential_shifted_by_eV": {"-0.2": 10.5, "-0.1": 11.2, "+0.1": 9.94, "+0.2": 10.9}, "percent_in_the_up_spin": 51, "conductivity_over_the_bulk's_if_all_states_had_one_lifetime": 0.136}}, "density_of_states_at_the_chemical_potential_per_eV_and_atom_of_the_conductor": 1.51, "the_bulk's_density_of_states": 1.55, "work_function_eV": 3.54, "excess_energy_eV_per_atom": 0.74, "excess_energy_per_nominal_surface_J_m2": 2.14, "moments_in_the_atoms'_spheres_muB": {"least": -0.01, "most": 0.09, "sum": 0.79}}, "PBEsol+SOC": {"lengths_scaled_by": 0.9894, "ballistic_conductance_along": {"[110]": {"in_quanta_of_2e2_over_h": 10.6, "per_area_of_the_cross_section_per_fOhm_m2": 0.6, "the_bulk's_per_fOhm_m2": 1.91, "over_the_bulk's": 0.314, "quanta_with_the_chemical_potential_shifted_by_eV": {"-0.2": 9.31, "-0.1": 10.6, "+0.1": 9.36, "+0.2": 9.85}, "conductivity_over_the_bulk's_if_all_states_had_one_lifetime": 0.107}}, "density_of_states_at_the_chemical_potential_per_eV_and_atom_of_the_conductor": 1.4, "the_bulk's_density_of_states": 1.45}}, "agreement_on_the_conductance_per_area": {"[110]": {"range_across_methods_as_percent_of_their_mean": 25, "it_is": "below the bulk's in every method"}}, "inside_the_wire": {"about": "In r²SCAN. The shares of the conductance along [110] weigh each state by its projections on the atoms' spheres, which favour d orbitals.", "a_bond_joins_atoms_of_the_ideal_cut_within_A": 3.45, "percent_of_the_bulk's_bonds_lost": 22, "mean_change_in_a_bond's_length_percent": -2.1, "widest_distance_across_between_nuclei_A": 12.1, "percent_of_atoms_that_lost_a_bond": 67, "percent_of_the_conductance_on_those": 68}, "structure_in_r²SCAN": {"repeat_A": [[4.695, 0.0, 0.0]], "currents'_directions": {"[110]": [1.0, 0.0, 0.0]}, "atoms_A": [["Nb", 0.0, 5.097, 10.176], ["Nb", 2.348, 6.653, 10.176], ["Nb", 2.347, 3.393, 10.176], ["Nb", 2.348, 5.062, 12.508], ["Nb", 2.348, 5.061, 7.844], ["Nb", 0.0, 6.689, 12.508], ["Nb", 0.0, 6.688, 7.844], ["Nb", 0.0, 3.407, 7.904], ["Nb", 0.0, 8.357, 10.176], ["Nb", 0.0, 3.407, 12.447], ["Nb", 0.0, 1.745, 10.176], ["Nb", 2.348, 8.343, 12.447], ["Nb", 2.348, 8.343, 7.905], ["Nb", 2.347, 1.733, 7.83], ["Nb", 2.347, 1.733, 12.521], ["Nb", 2.347, 10.005, 10.176], ["Nb", 0.0, 5.012, 14.786], ["Nb", 0.0, 5.012, 5.566], ["Nb", 2.348, 6.738, 14.786], ["Nb", 2.347, 6.738, 5.566], ["Nb", 2.348, 3.47, 5.651], ["Nb", 2.347, 3.47, 14.701], ["Nb", 0.0, 10.017, 12.521], ["Nb", 2.347, 0.291, 10.176], ["Nb", 0.0, 10.017, 7.831], ["Nb", 0.0, 8.28, 14.701], ["Nb", 0.0, 8.28, 5.651], ["Nb", 0.0, 0.271, 7.886], ["Nb", 0.0, 0.271, 12.465], ["Nb", 0.0, 1.836, 5.796], ["Nb", 0.0, 1.836, 14.556], ["Nb", 0.0, 11.459, 10.176], ["Nb", 2.348, 9.914, 14.556], ["Nb", 2.347, 9.914, 5.796], ["Nb", 2.348, 11.479, 12.465], ["Nb", 2.347, 11.479, 7.886]], "their_moments_muB": [-0.09, -0.09, 0.04, 0.04, 0.04, 0.04, 0.04, -0.01, 0.04, -0.01, -0.07, -0.01, -0.01, -0.03, -0.03, -0.07, 0.02, 0.02, 0.02, 0.02, -0.05, -0.05, -0.03, 0.27, -0.03, -0.05, -0.05, 0.29, 0.29, 0.47, 0.47, 0.27, 0.47, 0.47, 0.29, 0.29]}, "notes_on_the_results": {"doubts": ["It has moments in r²SCAN, unlike the bulk in these runs. r²SCAN tends to overestimate a metal's moments, so they may be too large or spurious.", "The methods differ by over half on the largest moment, which is part of their spread."]}, "run_times": ["r²SCAN relaxation of a bulk crystal, in VASP, 2 runs (1 atoms): 17 to 34 s each on 16 vCPUs (AMD EPYC).", "r²SCAN bands of a bulk crystal, in VASP (1 atoms): 292 s on 16 vCPUs (Intel Xeon).", "PBEsol relaxation of a bulk crystal, in VASP, 2 runs (1 atoms): 4 to 11 s each on 16 vCPUs (AMD EPYC).", "PBEsol bands of a bulk crystal, in VASP (1 atoms): 96 s on 16 vCPUs (AMD EPYC).", "RPBE relaxation of a bulk crystal, in VASP, 2 runs (1 atoms): 6 to 15 s each on 16 vCPUs (AMD EPYC, Intel Xeon).", "RPBE bands of a bulk crystal, in VASP (1 atoms): 129 s on 16 vCPUs (AMD EPYC).", "PBEsol bands with spin–orbit coupling of a bulk crystal, in VASP (1 atoms): 426 s on 16 vCPUs (AMD EPYC).", "PBEsol relaxation of a wire, in VASP, 2 runs (36 atoms): 1,194 to 1,931 s each on 32 vCPUs (AMD EPYC).", "r²SCAN relaxation of a wire, in VASP, 2 runs (36 atoms): 1,800 to 5,330 s each on 32 vCPUs (Intel Xeon).", "r²SCAN single point of a wire, in VASP, 3 runs (36 atoms): 2,028 to 6,946 s each on 32 vCPUs (AMD EPYC, Intel Xeon).", "r²SCAN relaxation of a wire, in VASP, which ended unfinished (36 atoms): 9,535 s on 32 vCPUs (Intel Xeon).", "r²SCAN bands of a wire, in VASP (36 atoms): 13,964 s on 32 vCPUs (AMD EPYC).", "r²SCAN single point of a bulk crystal, in VASP (1 atoms): 54 s on 16 vCPUs (AMD EPYC).", "PBEsol bands of a wire, in VASP (36 atoms): 9,623 s on 32 vCPUs (AMD EPYC).", "PBEsol single point of a wire, in VASP (36 atoms): 1,769 s on 32 vCPUs (Intel Xeon).", "PBEsol single point of a bulk crystal, in VASP (1 atoms): 33 s on 16 vCPUs (AMD EPYC).", "RPBE bands of a wire, in VASP (36 atoms): 9,816 s on 32 vCPUs (AMD EPYC).", "RPBE single point of a wire, in VASP (36 atoms): 2,210 s on 32 vCPUs (AMD EPYC).", "RPBE single point of a bulk crystal, in VASP (1 atoms): 21 s on 16 vCPUs (AMD EPYC).", "PBEsol bands with spin–orbit coupling of a wire, in VASP (36 atoms): 11,426 s on 32 vCPUs (AMD EPYC)."]}